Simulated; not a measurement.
{"subject": "Diffusion of one Ni adatom on Al(111) under 3% of biaxial compression", "series": ["Adatoms on Al(111) under 3% of biaxial compression, in which the adatom changes", "Ni adatoms on Al(111), under strain, in which the biaxial strain changes"], "substrate": "The cell has Al₆₄ and one adatom, in 10.95 × 10.95 Å at 60°, and is 22.4 Å high. It was cut from the fcc crystal (a = 3.990 Å in r²SCAN+rVV10), with close-packed rows along x, and its lowest 32 atoms are held. The clean slab was relaxed in each semilocal method, also from one random shake, which found nothing lower by over 0.02 eV. No other reconstruction was tried, whatever the real face does.", "method": {"r²SCAN+rVV10": "Plane-wave PAW in our DFT code, with a cutoff of 510 eV (the middle of a smooth one), 3 × 3 k-points centred on Γ, Gaussian smearing of 0.15 eV extrapolated to zero, and a dipole correction. Sites and saddles were run without spin, unless a test of each found a lower magnetic state. Each site and saddle is converged to 0.03 eV/Å on DFT's own forces, and each saddle's DFT curvature along its path is negative or nearly zero, unless a doubt says otherwise. Forces had an SCF tolerance of 1e-6 eV an atom, which is looser than the default. Each energy had the default, and the program's search for lower electronic states.", "PBEsol": "Converged in the same way at its own lattice constant (+0.6%), with a cutoff of 420 eV. Its points began at r²SCAN+rVV10's, and it had no search of its own for other sites or paths.", "RPBE": "Converged in the same way at its own lattice constant (+1.9%), with a cutoff of 420 eV. Its points began at r²SCAN+rVV10's, and it had no search of its own for other sites or paths.", "search": "The learned potential PET-OMat-S v1.0.0 and then PET-OMAD-S v1.0.0, corrected to this case's 25 r²SCAN+rVV10 points, proposed the structures. From 6 unlike places it found 3 sites and traced 4 paths between sites, and 6 exchanges with one surface atom, of which DFT followed the lowest if it came within about 0.6 eV of the hops. Every energy here is DFT's, but which sites a saddle joins, and the stability of each point in other directions, rest on that corrected potential.", "left_out": "The energies have no zero-point or thermal part, and no spin–orbit coupling. The cell is neutral, and the surface has no defects but those named."}, "known_errors": ["No measurement on a strained, capped, alloyed or partly covered metal was compared. Against 87 measured barriers on flat faces, mostly of metals, r²SCAN+rVV10's median error is 26% (0.08 eV), more often too high than too low, which misses our mark of 20%. Between cases that share an adatom or a substrate and differ by over 0.1 eV, it has the right order in 169 of 186 pairs, with a mean error of 47% of the mean difference. The measurements have errors too, and those of different laboratories sometimes differ severalfold. On the 67 that all three have, the median errors are 25% in r²SCAN+rVV10, 26% in PBEsol and 19% in RPBE.", "Against 26 measured adsorption energies of metal atoms, nearly all on metals, r²SCAN+rVV10's median error is 26% (0.53 eV; always guessing the measured median gives 15%), and it binds too strongly in 21. That misses our mark of 10%.", "A harder search from other starts, begun on another potential, was made for 24 random cases of this sort. It changed none of 31 barriers by over 0.03 eV, and 2 more had a value in only one of the searches. Rearranged structures are only met by chance, and it met one over 0.1 eV below the usual search's lowest in 1 of those cases. In one its lowest site was 1.6 eV (20%) higher.", "In 15 random cases on flat metals, two more layers with a finer k-mesh and more vacuum changed barriers by a mean of 0.01 eV (2% of their mean size) and at most 0.03 eV, and adsorption energies by a mean of 0.04 eV (1% or less of their mean size) and at most 0.14 eV. In 1 case the larger cell gave no barrier. In one more the two cells' lowest sites were unlike structures, 2.8 eV apart.", "In 11 random cases on flat metals, a wider cell changed barriers by a mean of 0.01 eV (3% of their mean size) and at most 0.07 eV, and adsorption energies by a mean of 0.04 eV (1% of their mean size) and at most 0.11 eV. In one more the two cells' lowest sites were unlike structures, 1.1 eV apart."], "meanings": "An adsorption energy is from the clean slab and the free atom, and is negative where the atom binds. A barrier for hopping is the highest saddle on the lowest route that was found from the adatom's lowest site to a copy of it, less that site's energy. A structure counts as rearranged, and not as a site, if an atom of the slab has left its place, or if the adatom lies over 2 Å below where it would touch the slab from above (by covalent radii). In an exchange the adatom takes a surface atom's place, and that atom becomes the adatom. Its barrier also counts from the lowest site.", "energies_eV": {"barrier for hopping, in the easiest direction": {"r²SCAN+rVV10": 0.04, "PBEsol": 0.084, "RPBE": 0.062}, "barrier for exchange with a surface atom": {"r²SCAN+rVV10": 0.479, "PBEsol": 0.473, "RPBE": 0.45}, "adsorption energy": {"r²SCAN+rVV10": -3.681, "PBEsol": -4.535, "RPBE": -3.526}, "energy after an exchange, from the adatom's lowest site": {"r²SCAN+rVV10": -1.233}}, "agreement_between_methods": ["The barrier for hopping spans 0.044 eV among these 3 methods, or 71% of their mean size.", "The adsorption energy spans 1.009 eV among these 3 methods, or 26% of their mean size.", "Of the easiest hop and exchange, the easiest hop is lower in r²SCAN+rVV10, PBEsol and RPBE.", "They agree on the sign of each energy that more than one of them gives."], "second_code": "r²SCAN+rVV10 single points in VASP, on our DFT code's structures in that functional, at 600 eV and with its own PAW datasets, put the barrier for hopping in the easiest direction at 0.034 eV. That is -0.006 eV (-15%) from our DFT code's, and VASP's largest force on a free atom is 0.05 eV/Å.", "rates_per_second": {"about": "At 25, 100, 250 and 400 °C, for crossing one copy of that saddle from the site that its barrier counts from, by transition-state theory with no tunnelling or recrossing. Every method takes r²SCAN+rVV10's prefactors, which treat the adatom alone, on a held slab, as a quantum harmonic oscillator. The prefactors haven't been checked against measurements, and an error of 0.1 eV in a barrier changes a rate 49-fold at 25 °C and 5.6-fold at 400 °C.", "hopping, in the easiest direction": {"prefactor": "3.2e12, 3.1e12, 3.1e12, 3.1e12 (from vibrations of 2.7, 5.6 and 6.5 THz at the site, and 4.9 and 6.5 THz across the saddle)", "note": "The barrier is under 3 kT from 25 °C in r²SCAN+rVV10 and RPBE, and from 100 °C in PBEsol. The motion is then no longer by separate hops, and the rate is only a scale.", "r²SCAN+rVV10": "6.6e11, 9.0e11, 1.3e12, 1.6e12", "PBEsol": "1.2e11, 2.3e11, 4.8e11, 7.3e11", "RPBE": "2.8e11, 4.6e11, 7.9e11, 1.1e12", "fastest_over_slowest": "5.5, 3.9, 2.7, 2.1"}, "exchange with a surface atom": {"prefactor": "3.2e12, 3.1e12, 3.1e12, 3.1e12 (assumed to be that for hopping in the easiest direction, so these rates may be tenfold off or more)", "r²SCAN+rVV10": "2.5e4, 1.1e6, 7.6e7, 8.1e8", "PBEsol": "3.2e4, 1.3e6, 8.7e7, 8.9e8", "RPBE": "7.8e4, 2.6e6, 1.4e8, 1.3e9", "fastest_over_slowest": "3.1, 2.5, 1.9, 1.6"}}, "routes_in_r²SCAN+rVV10": {"barrier for hopping, in the easiest direction": "Routes of this height span the whole plane. On the corrected potential one of them has 4 moves, of 0.8, 0.8, 0.8 and 0.8 Å, and advances by (2.7, 0.0) Å.", "barrier for exchange with a surface atom": "On the corrected potential the Al atom that is pushed out ends 1.6 Å from where the adatom was."}, "sites_and_saddles_in_r²SCAN+rVV10": {"lowest site": {"place": "a bridge", "nearest_neighbours_A": "1 Al at 2.21, 1 Al at 2.22, 1 Al at 2.50, 1 Al at 2.52", "height_over_the_clean_slab's_outermost_atom_A": 1.46, "most_displaced_atom_of_the_slab": "Al, by 0.37 Å", "adatom's_Hirshfeld_moment_muB": 0.0, "change_in_the_work_function_eV": -0.04, "atoms_around_the_adatom_A": "Ni 0.00 0.00 0.00; Al 0.75 -1.35 -1.59; Al -0.80 1.32 -1.59; Al 1.91 1.10 -1.17; Al -1.95 -1.13 -1.13; Al 0.66 0.38 -3.82; Al 0.65 3.60 -1.45; Al 3.44 -1.23 -1.45; Al -3.49 1.19 -1.46; Al -0.71 -3.62 -1.46"}, "saddle of the hop": {"energy_over_the_lowest_site_eV": 0.04, "place": "0.2 Å from an hcp hollow (above an atom of the second layer)", "nearest_neighbours_A": "2 Al at 2.23, 1 Al at 2.31", "height_over_the_clean_slab's_outermost_atom_A": 1.5, "most_displaced_atom_of_the_slab": "Al, by 0.13 Å", "adatom's_Bader_charge_e": -1.75, "adatom's_Hirshfeld_moment_muB": 0.0, "change_in_the_work_function_eV": -0.09, "adatom's_rough_share_of_the_motion_along_the_path": 0.54, "atoms_around_the_adatom_A": "Ni 0.00 0.00 0.00; Al -1.23 0.99 -1.57; Al 0.24 -1.57 -1.58; Al 1.58 0.92 -1.40; Al -2.49 -1.44 -1.39; Al 2.97 -1.48 -1.48; Al 0.21 3.32 -1.48; Al 0.21 0.12 -3.87"}, "saddle of the exchange": {"energy_over_the_lowest_site_eV": 0.479, "nearest_neighbours_A": "1 Al at 2.21, 1 Al at 2.23, 1 Al at 2.34, 1 Al at 2.51", "height_over_the_clean_slab's_outermost_atom_A": 1.35, "most_displaced_atom_of_the_slab": "Al, by 1.73 Å, with its neighbours 1 Ni at 2.21, 1 Al at 2.56 Å", "adatom's_Hirshfeld_moment_muB": 0.0, "change_in_the_work_function_eV": 0.1, "adatom's_rough_share_of_the_motion_along_the_path": 0.4, "atoms_around_the_adatom_A": "Ni 0.00 0.00 0.00; Al 0.56 -2.13 0.15; Al -1.06 1.26 -1.50; Al 1.68 1.06 -1.23; Al -1.94 -1.23 -1.00; Al 3.01 -1.35 -1.22; Al 0.36 0.27 -3.71; Al 0.39 3.54 -1.30; Al -3.73 1.03 -1.31; Al -0.96 -3.78 -1.34"}, "end of the exchange": {"energy_over_the_lowest_site_eV": -1.233, "nearest_neighbours_A": "1 Al at 2.34, 2 Al at 2.35, 2 Al at 2.37, 1 Al at 2.55, 2 Al at 2.60", "height_over_the_clean_slab's_outermost_atom_A": -0.54, "most_displaced_atom_of_the_slab": "Al, by 1.56 Å, with its neighbours 1 Ni at 2.34, 2 Al at 2.62 Å", "place": "in the place of the atom that it pushed out", "adatom's_Hirshfeld_moment_muB": 0.0, "change_in_the_work_function_eV": 0.05, "atoms_around_the_adatom_A": "Ni 0.00 0.00 0.00; Al -1.15 -0.66 1.93; Al 2.26 -0.29 0.58; Al 0.88 2.10 0.58; Al -0.55 1.31 -1.90; Al 0.86 -1.13 -1.90; Al -1.83 -1.06 -1.42; Al -1.83 1.77 0.55; Al 0.62 -2.46 0.55; Al 2.20 1.27 -1.79; Al -3.48 -0.42 0.77; Al -2.11 -2.80 0.77; Al -3.29 1.25 -1.79; Al -0.56 -3.48 -1.79; Al 0.84 3.65 -1.81; Al 3.58 -1.10 -1.80"}, "other site 1": {"energy_over_the_lowest_site_eV": 0.024, "place": "an fcc hollow (above no atom of the second layer)", "nearest_neighbours_A": "3 Al at 2.27", "height_over_the_clean_slab's_outermost_atom_A": 1.58, "most_displaced_atom_of_the_slab": "Al, by 0.07 Å", "adatom's_Bader_charge_e": -1.65, "adatom's_Hirshfeld_moment_muB": 0.0, "change_in_the_work_function_eV": -0.13, "atoms_around_the_adatom_A": "Ni 0.00 0.00 0.00; Al -1.42 -0.82 -1.56; Al 0.00 1.65 -1.56; Al 1.42 -0.82 -1.56; Al 0.00 -3.17 -1.56; Al -2.74 1.58 -1.56; Al 2.74 1.58 -1.56"}, "other site 2": {"energy_over_the_lowest_site_eV": 0.032, "place": "an hcp hollow (above an atom of the second layer)", "nearest_neighbours_A": "3 Al at 2.26", "height_over_the_clean_slab's_outermost_atom_A": 1.53, "most_displaced_atom_of_the_slab": "Al, by 0.08 Å", "adatom's_Bader_charge_e": -1.73, "adatom's_Hirshfeld_moment_muB": 0.0, "change_in_the_work_function_eV": -0.1, "atoms_around_the_adatom_A": "Ni 0.00 0.00 0.00; Al 0.00 -1.65 -1.54; Al 1.43 0.83 -1.54; Al -1.43 0.83 -1.54; Al -2.75 -1.59 -1.49; Al 0.00 3.17 -1.49; Al 2.75 -1.59 -1.49; Al 0.00 0.00 -3.88"}}, "clean_surface": {"work_function_eV": {"r²SCAN+rVV10": 4.14, "PBEsol": 4.13, "RPBE": 4.01}}, "free_atom": {"moment_muB": {"r²SCAN+rVV10": 2.0, "PBEsol": 2.0, "RPBE": 2.0}}, "run_times": ["r²SCAN+rVV10 relaxation of a bulk metal in our DFT code (1 atoms): 7 s on 8 vCPUs (AMD EPYC).", "r²SCAN+rVV10 relaxation of a clean slab in our DFT code (64 atoms): 68 s on 16 vCPUs (AMD EPYC).", "search for sites and paths on the learned potential PET-OMat-S v1.0.0 (65 atoms): 187 s on 8 vCPUs (AMD EPYC).", "r²SCAN+rVV10 single points that steer the search in our DFT code, 6 runs (65 atoms): 8 to 11 s each on one H100.", "search for sites and paths on the learned potential PET-OMAD-S v1.0.0, corrected to the DFT points so far, 4 runs (65 atoms): 183 to 321 s each on 8 vCPUs (AMD EPYC, Intel Xeon).", "r²SCAN+rVV10 points that settle a minimum, and its search for lower states, in our DFT code, 4 runs (65 atoms): 25 to 42 s each on one H100.", "r²SCAN+rVV10 points that settle a saddle, and its search for lower states, in our DFT code, 3 runs (65 atoms): 28 to 37 s each on one H100.", "r²SCAN+rVV10 single point of a clean slab, with the search for lower states, in our DFT code (64 atoms): 214 s on 16 vCPUs (AMD EPYC 9755).", "r²SCAN+rVV10 states of a free atom in our DFT code (1 atoms): 150 s on 8 vCPUs (AMD EPYC).", "r²SCAN+rVV10 single points for the adatom's vibrations in our DFT code, 2 runs (65 atoms): 23 to 25 s each on one H100.", "PBEsol relaxation of a bulk metal in our DFT code (1 atoms): 5 s on 8 vCPUs (AMD EPYC).", "PBEsol relaxation of a clean slab in our DFT code, 2 runs (64 atoms): 31 to 43 s each on 16 vCPUs (AMD EPYC, Intel Xeon).", "PBEsol single point of a clean slab, with the search for lower states, in our DFT code (64 atoms): 60 s on 16 vCPUs (AMD EPYC).", "PBEsol states of a free atom in our DFT code (1 atoms): 58 s on 8 vCPUs (AMD EPYC).", "PBEsol points that settle a minimum, and its search for lower states, in our DFT code, 3 runs (65 atoms): 20 to 34 s each on one H100.", "PBEsol points that settle a saddle, and its search for lower states, in our DFT code, 3 runs (65 atoms): 19 to 32 s each on one H100.", "RPBE relaxation of a bulk metal in our DFT code (1 atoms): 6 s on 8 vCPUs (AMD EPYC).", "RPBE relaxation of a clean slab in our DFT code, 2 runs (64 atoms): 24 to 107 s each on 16 vCPUs (Intel Xeon).", "RPBE single point of a clean slab, with the search for lower states, in our DFT code (64 atoms): 262 s on 16 vCPUs (Intel Xeon).", "RPBE states of a free atom in our DFT code (1 atoms): 18 s on 8 vCPUs (AMD EPYC).", "RPBE points that settle a minimum, and its search for lower states, in our DFT code, 3 runs (65 atoms): 19 to 33 s each on one H100.", "RPBE points that settle a saddle, and its search for lower states, in our DFT code, 3 runs (65 atoms): 23 to 33 s each on one H100."]}